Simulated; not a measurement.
{"material": "amorphous Ge₄₅Se₅₅", "nominal_atomic_percent": {"Ge": 45.0, "Se": 55.0}, "how_its_cells_were_made": "A learned potential (a NEP) cooled 6 melts of about 100 atoms (starting temperature 1200 K) at 0.7 K/ps, under 0.3 GPa, and another, PET-MAD, annealed them. VASP, in r²SCAN+rVV10 without spin, then relaxed each glass's atoms and volume at 0 K. The melts were cooled under a load, which was chosen to bring six trial glasses near their measured densities. So fast a quench leaves more disorder than a real glass has, and the composition may really crystallise or unmix.", "cell": "Number 3 of 6. One cell's values scatter about the glass's.", "atoms_in_the_cell": {"Ge": 45, "Se": 55}, "structure": {"method": "A learned potential's quench, last relaxed in r²SCAN+rVV10 by our DFT code.", "cubic_cell_side_angstrom": 14.032, "positions_angstrom": {"Ge": [[7.05, 10.33, 4.36], [10.36, 4.76, 13.47], [5.6, 7.22, 5.78], [0.26, 1.24, 5.13], [0.29, 13.6, 7.02], [6.72, 5.81, 3.72], [0.68, 9.97, 12.41], [8.91, 10.28, 1.27], [3.87, 3.6, 13.5], [9.65, 4.24, 2.46], [9.11, 4.99, 6.07], [5.15, 0.04, 12.98], [12.3, 10.86, 9.59], [1.65, 5.28, 12.19], [11.1, 0.82, 8.33], [1.86, 1.25, 3.15], [2.91, 10.93, 10.15], [11.2, 11.93, 13.7], [11.91, 7.92, 6.75], [6.75, 5.82, 0.46], [0.59, 3.58, 0.68], [12.2, 11.21, 1.82], [11.9, 4.85, 10.74], [5.99, 0.07, 10.02], [3.44, 1.25, 6.35], [2.36, 7.65, 1.19], [13.64, 11.25, 7.45], [7.53, 9.31, 7.8], [6.4, 13.04, 6.08], [6.95, 6.62, 9.23], [7.75, 12.04, 12.36], [2.12, 8.49, 4.78], [9.72, 2.89, 7.66], [1.12, 8.13, 8.83], [13.16, 0.36, 1.28], [7.7, 11.74, 7.83], [6.22, 5.42, 11.36], [6.7, 1.73, 8.32], [10.84, 10.18, 11.93], [3.96, 11.17, 3.1], [10.14, 11.81, 8.47], [2.03, 5.85, 7.61], [13.24, 4.59, 4.03], [0.44, 10.26, 2.3], [13.38, 3.83, 7.62]], "Se": [[9.07, 12.62, 0.7], [6.82, 9.57, 2.1], [1.76, 2.89, 6.04], [10.63, 9.77, 2.85], [6.26, 11.77, 9.77], [2.15, 3.57, 2.47], [12.62, 2.65, 1.58], [8.18, 3.09, 9.55], [12.15, 13.27, 3.09], [7.74, 4.25, 12.95], [11.08, 5.74, 3.82], [0.15, 5.18, 10.18], [11.05, 13.17, 6.63], [7.83, 3.71, 4.34], [6.74, 5.35, 7.22], [7.96, 12.46, 4.28], [1.89, 10.25, 7.84], [4.8, 2.84, 7.41], [2.04, 10.18, 0.41], [12.29, 2.58, 5.34], [3.81, 0.25, 10.99], [2.65, 13.48, 7.63], [4.64, 3.72, 11.01], [11.36, 3.0, 12.03], [8.48, 6.52, 1.98], [3.9, 8.58, 2.97], [4.76, 1.56, 0.64], [3.96, 0.54, 4.12], [13.94, 5.7, 14.01], [5.53, 11.82, 13.53], [9.0, 9.1, 13.27], [0.39, 7.9, 2.84], [3.26, 6.16, 5.49], [13.47, 0.93, 8.86], [12.69, 8.38, 9.14], [12.74, 8.95, 13.08], [1.6, 11.41, 4.0], [4.93, 10.59, 5.42], [8.9, 7.99, 9.28], [5.67, 7.21, 12.91], [12.41, 13.86, 13.14], [2.14, 8.48, 11.15], [7.3, 0.6, 12.01], [1.58, 2.7, 12.71], [0.89, 11.98, 11.25], [11.15, 4.85, 8.48], [5.19, 4.99, 2.0], [1.47, 0.01, 1.15], [10.07, 13.61, 10.12], [5.39, 8.36, 8.6], [13.86, 6.11, 6.32], [12.8, 9.94, 5.62], [8.06, 0.94, 6.62], [8.32, 8.68, 5.58], [10.66, 6.52, 11.78]]}}, "density": {"method": "The volume that VASP's r²SCAN+rVV10 gave after the learned potential's quench.", "known_error": "It was about 4% under the measured density in 32 chalcogenide glasses and films.", "g_per_cm3": 4.58}, "thermal_conductivity": {"method": "Calculated by the harmonic theory of Allen and Feldman, in r²SCAN+rVV10 without spin, by our plane-wave PAW DFT code. That relaxed the cell's atoms again at its volume, to 0.003 eV/Å, and found its force constants by perturbation theory, at 300 eV and Γ. They were interpolated to 4×4×4 wavevectors, with the long-ranged forces of the Born charges. A mode's diffusivity sums its couplings to the others by the heat flux, and we gave that sum's delta function a Gaussian's standard deviation of 0.42 meV, which is four spacings of the lower half of the modes. The modes have Bose–Einstein statistics, and the structure is frozen at every temperature. Anharmonicity, the long free paths of sound waves, any electrons' heat and a film's interfaces are left out.", "known_error": "It usually reads low, and it failed its check on changes. For about 35 chalcogenide glasses and films at room temperature, it gave a median of about 0.75 of the measured value, and 0.6 to 1.15 for eight in ten. Most bulk selenides read about 0.7, as did Ge₂Sb₂Te₅, the best-measured film, while one laboratory's films and two Te-rich glasses mostly read high. It followed the changes among bulk Ge–Ga–Se glasses, but among like tellurides it did worse than assuming none. Other temperatures are unchecked, and many such glasses soften or crystallise below 600 K.", "at_300_k_w_per_m_k": 0.184, "along_x_y_and_z_at_300_k_w_per_m_k": [0.182, 0.163, 0.207], "by_temperature_w_per_m_k": {"100 K": 0.163, "150 K": 0.175, "200 K": 0.18, "250 K": 0.183, "300 K": 0.184, "400 K": 0.186, "500 K": 0.187, "600 K": 0.187}}, "dielectric_response": {"method": "Perturbation theory in r²SCAN+rVV10 by our DFT code, on one shifted k-point, with the ions' part from the harmonic modes at Γ. One soft mode can dominate that part in a cell.", "known_error": "These weren't checked against measurements, and defect levels in a quenched cell's gap can inflate them. In 99 chalcogenide cells the electronic constant was a median 6% above that of a method in VASP, and the static one 9%.", "electronic_dielectric_constant": 9.37, "static_dielectric_constant": 17.7, "mean_born_charges_e": {"Ge": 2.19, "Se": -1.79}}, "run_times": ["r²SCAN+rVV10 relaxation, perturbation theory with a field and Allen–Feldman sums in our DFT code (100 atoms): 1,042 s on 16 vCPUs (AMD EPYC)."]}